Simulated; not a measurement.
{"formula": "Nb6Pd5Au", "space_group": "Immm", "property": "plasma frequency and Fermi velocity", "method": {"name": "r²SCAN", "program": "The DFT code and BoltzTraP2 26.3.1", "known_error": "In our tests on 28 metals, its plasma frequencies missed the measured ones by 13% in the median and were mostly too high, most of all in the magnets Fe and FeSn, at 1.7 and 2.6 times the measured."}, "notes": ["BoltzTraP2 interpolated the bands from 9837 irreducible k-points. The sums over the Fermi surface are at 300 K, without spin–orbit coupling. The plasma frequency is Drude's, unscreened. All electrons are taken to have one mean free path λ, which isn't calculated. Correlations that make electrons heavier are left out."], "values": {"plasma_frequency_eV": 5.87, "rms_fermi_velocity_1e5_m_per_s": 6.0, "resistivity_times_mean_free_path_1e-16_ohm_m2": 9.11, "lowest_plasma_frequency_eV": 5.82, "highest_plasma_frequency_eV": 5.97, "resistivity_times_mean_free_path_along_best_axis_1e-16_ohm_m2": 8.66, "resistivity_times_mean_free_path_along_worst_axis_1e-16_ohm_m2": 9.77}, "structure": {"cell": {"a": 3.955, "b": 8.304, "c": 11.892}, "sites": [["Nb", "4g", 0, 0.2453, 0], ["Nb", "8l", 0, 0.2523, 0.3323], ["Pd", "2b", 0, 0.5, 0.5], ["Pd", "4i", 0, 0, 0.1676], ["Pd", "4j", 0.5, 0, 0.333], ["Au", "2c", 0.5, 0.5, 0]], "relaxed_in": "r²SCAN", "starting_structure": "a calculated one from the Alexandria database"}, "ground_state": {"method": "r²SCAN", "program": "dft", "energy_above_hull_meV_per_atom": 37, "magnetic_order": "none"}, "notes_on_the_results": {"notes": ["The plasma frequency is 5.97 eV along a, 5.83 along c and 5.82 along b, with a root mean square of 5.87. On their own k-mesh, these sums have 0.60 states per eV and atom at the Fermi level.", "The resistivity times λ is 8.66 × 10⁻¹⁶ Ω m² along a, 8.98 along c and 9.77 along b, with a harmonic mean of 9.11."]}, "run_times": {"this_property": ["r²SCAN single point with band energies, 25 runs (12 atoms, 288 k-points): from 16 s (bands at 76 k-points) to 82 s (bands at 894 k-points) on 16 vCPUs, summing to 20 min.", "BoltzTraP2, band interpolation and Boltzmann transport, 4 runs (12 atoms, 11 bands): from 7 s (188 irreducible k-points) to 20 s (1,258 irreducible k-points) on 4 vCPUs (AMD EPYC), summing to 45 s.", "BoltzTraP2, band interpolation and Boltzmann transport, 2 runs (12 atoms, 11 bands): 67 s (3,449 irreducible k-points) and 6.9 min (9,837 irreducible k-points) on 32 vCPUs (AMD EPYC).", "Together these used 9.5 vCPU-hours."]}}